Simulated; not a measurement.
{"formula": "CaAgAu2Al2", "space_group": "P-3m1", "property": "electric field gradients and quadrupole couplings", "method": {"name": "r²SCAN", "program": "dft", "known_error": "These runs use's own PAW data, which differ from the ground state's."}, "notes": ["The gradients are for atoms at rest. Vzz is the tensor's principal value of largest size. A coupling is the size of eQVzz/h, for the isotope's tabulated quadrupole moment Q (Stone, IAEA, INDC(NDS)-0833, 2021).", "Spin–orbit coupling is left out, which can move the gradients at and beside Au. In our tests it moved some heavy elements' by next to nothing, and Bi's in Bi₂Se₃ by over half."], "caution": "Some of these results are doubtful; see the notes after them.", "structure": {"cell": {"a": 4.42, "c": 6.991}, "sites": [["Ca", "1a", 0, 0, 0], ["Ag", "1b", 0, 0, 0.5], ["Au", "2d", "1/3", "2/3", 0.2824], ["Al", "2d", "1/3", "2/3", 0.6748]], "relaxed_in": "r²SCAN", "starting_structure": "a calculated one from the Alexandria database"}, "values": {"sites": {"Ca": {"Vzz_1e21_V_per_m2": -0.65, "asymmetry": 0.0, "isotope": "43Ca", "quadrupole_coupling_size_MHz": 0.643, "highest_NQR_line_MHz": 0.138}, "Ag": {"Vzz_1e21_V_per_m2": 2.05, "asymmetry": 0.0}, "Au": {"Vzz_1e21_V_per_m2": 12.1, "asymmetry": 0.0, "Vzz_axis": "along c (towards a neighbouring Al)", "isotope": "197Au", "quadrupole_coupling_size_MHz": 160, "highest_NQR_line_MHz": 80.2}, "Al": {"Vzz_1e21_V_per_m2": 2.28, "asymmetry": 0.0, "isotope": "27Al", "quadrupole_coupling_size_MHz": 8.09, "highest_NQR_line_MHz": 2.43}}}, "ground_state": {"method": "r²SCAN", "program": "dft", "energy_above_hull_meV_per_atom": 30, "magnetic_order": "none"}, "notes_on_the_results": {"notes": ["By Löwdin's projections in the DFT code, Au's d orbitals hold 9.61 electrons, and dxy + dx²−y² − (dxz + dyz)/2 − dz² is −0.05, with z along the axis of Vzz. These counts move charge from anions to cations, so they compare only between sites with like neighbours, and to about 0.03 electron. A positive imbalance makes Vzz more positive, but uneven p orbitals, which aren't counted, often outweigh it.", "The gradient at Au is less sure than the known error says. Those of linear gold(I) were 11 to 38% too small, and those of square-planar gold(III) up to 1.9 mm/s off, most of all where the measured one is near zero.", "At Ca, Ag and Al, a coarser mesh of k-points may change the gradient by up to a quarter, or by 0.04 × 10²¹ V/m² where it is small."]}, "run_times": {"this_property": ["r²SCAN single point with electric field gradients (6 atoms, 3,600 k-points): 38 s on 4 vCPUs (Intel Xeon).", "r²SCAN single point with electric field gradients on a coarser k-mesh as a check (6 atoms, 1,944 k-points): 35 s on 4 vCPUs (Intel Xeon).", "r²SCAN single point (6 atoms, 847 k-points): 14 s on 4 vCPUs (AMD EPYC).", "Together these used 5.8 vCPU-minutes."]}}